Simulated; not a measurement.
{"formula": "K2VW3O12", "space_group": "C2/m", "property": "band gap", "method": {"name": "HSE06, without phonons or spin–orbit coupling, but for the values that name the coupling", "program": "dft", "known_error": "In our tests on seven magnetic oxides of Ti or V, HSE06's gap was 0.9 to 2.2 eV wider than the measured one."}, "notes": ["Whether the gap is direct is judged in the zone of the magnetic cell, which is twice as large as the crystal's primitive cell and folds its bands.", "HSE06 can hold up moments and open a false gap in a compound that is really a metal, as many with one d electron or a mixed valence are.", "That is with the moments along c, and is only an estimate, since a magnet's band edges may be other states in the two methods.", "The remaining notes are on the crystal's structure and ground state.", "r²SCAN+U can choose the wrong magnetic order, or give one to a crystal that really has none.", "A U can give moments to a compound with one d electron that really has none, as it does the metal SrVO₃, and VO₂, whose ions really pair.", "With a U, an order of the d orbitals can distort a crystal far more than it really does."], "values": {"band_gap_eV": 2.36, "gap_type": "indirect", "least_direct_gap_eV": 2.39, "band_gap_with_spin_orbit_eV": 2.33, "sizes_of_the_largest_moments_within_atomic_spheres_μB": {"V": 0.77}}, "structure": {"cell": {"a": 12.279, "b": 7.254, "c": 7.168, "beta": 124.31}, "sites": [["K", "4i", 0.3524, 0, 0.6386], ["V", "2a", 0, 0, 0], ["W", "2c", 0, 0, 0.5], ["W", "4e", 0.25, 0.25, 0], ["O", "4i", 0.0618, 0, 0.3146], ["O", "4i", 0.3133, 0, 0.0582], ["O", "8j", 0.1243, 0.1861, 0.0582], ["O", "8j", 0.1286, 0.186, 0.6869]], "relaxed_in": "r²SCAN+U (U = 1 eV on V and 3 eV on W)", "starting_structure": "a calculated one from the Alexandria database"}, "ground_state": {"method": "r²SCAN+U", "program": "dft", "energy_above_hull_meV_per_atom": 35, "band_gap_eV": 1.04, "band_gap_with_spin_orbit_eV": 1.01, "magnetic_order": "antiferromagnetic"}, "notes_on_the_results": {"notes": ["The gap with spin–orbit coupling is HSE06's, less the 0.03 eV that the coupling takes from the gap in r²SCAN+U on this structure.", "The remaining notes are on the crystal's structure and ground state.", "The crystal's structure is within 0.1 Å of space group R-3m.", "The crystal's relaxation began in space group R-3m with 18 atoms in the primitive cell, and didn't keep that symmetry.", "The spins lie 7.1 Å or more apart and hardly couple, so they would be paramagnetic at all but the lowest temperatures."]}, "run_times": {"this_property": ["HSE06 single point with band energies (36 atoms, 15 k-points, bands at 8 k-points, spin-polarised): 3.7 min on 16 vCPUs (Intel Xeon)."]}}